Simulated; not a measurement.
{"property": "capture of carriers at a defect's level", "host": "wurtzite AlN", "formula": "AlN", "space_group": "P6_3mc", "defect": "Ca on a site of Al next to Li on a site of Al", "symbol": "Ca_Al–Li_Al", "level": "(+1/0)", "series": ["Capture at the levels of Ca_Al–Li_Al in wurtzite AlN", "Capture at the (+1/0) level of Ca_Al in wurtzite AlN, alone and with a neighbouring defect", "Capture at the (+1/0) level of Li_Al in wurtzite AlN, alone and with a neighbouring defect"], "method": "Every value is calculated by DFT, and not measured, in our plane-wave PAW DFT code. Each is under its method's name: the screened hybrid HSE06; DD-r²SCAN, which is r²SCAN with a share of 1/ε∞ = 0.236 of unscreened exact exchange; the middle-range hybrid HISS; or plain r²SCAN, whose gap is too narrow. The cell has 160 sites, on r²SCAN's lattice, with one mean-value k-point and smooth cutoffs centred on 480 eV (HSE06 and HISS) and 510 eV (DD-r²SCAN and r²SCAN). Each charge's start came from a search of many sites, shapes and spins in r²SCAN and HSE06, on an earlier build. HSE06 relaxed those starts. To find two states that a downhill path joins, one charge's structure is then given the other charge and relaxed. Each method relaxed both states at those spins, and followed each along the line through the minima, with closed shells kept unpolarised. Lower electronic states were searched for at both minima's structures, and not at the other points. The points take a looser SCF tolerance than the default, which moved a test's energy by under 0.2 meV. Where the carrier leaves its orbital on the defect, the difference of the two curves is extended as a straight line. Levels have Kumagai and Oba's correction (Phys. Rev. B 89, 195205), and count from that method's own band edges. The ions beyond the cell are added, as a second vibration that a point charge displaces, to the relaxation energies, Huang–Rhys factors, light, barriers and cross-sections. Cross-sections follow Alkauskas, Yan and Van de Walle (Phys. Rev. B 90, 075202), on each method's anharmonic curves. All take HSE06's electron–phonon coupling with the bands within 26 meV of the edge, uncorrected for the cell's charge, and a point charge's Sommerfeld factor at HSE06's harmonic mean mass. That analysis is by our own code. There is no spin–orbit coupling, dispersion term, vibrational entropy or narrowing of the gap by vibrations.", "lab_check": {"result": "This kind missed most of the marks that were set before it was compared with measurements. Only its levels passed. The figures are HSE06's, mostly for Si, Ge and GaN, and no gate oxide or silicon nitride was checked.", "levels": "Passed in HSE06 and DD-r²SCAN, and missed in the other two. 55 of 57 were found, and missed by 0.13 eV on average (10% of the gap), and by up to 0.67. DD-r²SCAN's missed by 0.13, HISS's by 0.18 and r²SCAN's by 0.28. Differences within a host missed by 0.14 eV, which is 90% of their mean size, though those over 0.2 eV had the right sign in 93% of pairs. The only three in oxides (Ga₂O₃ and ZnO) were all about 0.4 eV too shallow (34 to 71% of their depth). HSE06's gaps of GaN and AlN are 8% too narrow, and the other hybrids' 5 to 16% too wide. Oxides' gaps may be further off.", "relaxation_energies": "Missed. 20 were too large by 0.17 eV on average (53% of the measured mean), as an offset and not a factor, and the other hybrids' were larger still. In GaN about 0.07 eV of that comes from how the measured ones are defined. Changes within a host were good to 28%, and those over 0.1 eV had the right sign in 96% of pairs. Ten phonon energies were 37% too low, largely as they leave out the ions beyond the cell.", "light": "Missed. All 16 energies were too low, by 0.45 eV on average (17%; DD-r²SCAN's missed by 12% and HISS's by 11%) and by up to 1.3 in ZnO, though changes over 0.2 eV within a host all had the right sign. Ten widths in GaN were within 11% on average, but their order was unreliable.", "cross_sections": "Missed badly. 30 of 44 got a value. The 16 that release under three times their relaxation energy were off by a median factor of 10, and by up to 10⁵. The other 14 were off by a median factor of about 6,000, and by up to 10¹⁰ or more, nearly all too low, as were all 7 at attractive centres.", "barriers": "Missed. The cross-sections' own had a value for only 11, which missed by 0.02 eV on average, or as much as their size. Of the 16 classical barriers on the curves, 8 were under 0.1 eV, and the rest were 0.12 to 2.3 eV. So a high barrier or a small cross-section here doesn't show that the real capture is slow."}, "known_error": "A random sample, of 69 levels of 25 defects, was repeated in HSE06 in a cell about twice as large, at one k-point. In gaps over 2 eV the levels moved by 0.3% of the gap on average, the relaxation energies by 1.5% of their mean and the barriers by 5% of theirs. In narrower gaps those were 1.3%, 7% and 27%, the last mostly in a few cases. Cross-sections typically moved under twofold, but at worst by over 10⁵ (in Ge). By the later, fuller set of those repeats, about one in nine distances between the minima, and one in seven Huang–Rhys factors, moved by 10% or more. Searching 26 crossings in all coordinates changed their barriers by about 20% of their mean, and lowered 5 by over 0.1 eV. In a small cell, VASP's HSE06 repeated 172 sums of the two relaxation energies to 0.3% of their mean in the wider gaps, and to 0.5% in the narrower. In one more it ended in another electronic state, and was 55% higher. A barrier that rests on an extended curve is rough. Searching 61 defects again, with three times the random moves, found a lower state at 7 of their 183 stable charges (4%).", "definitions": "Q is the mass-weighted distance along the straight line from the higher charge's minimum (x = 0) to the lower's (x = 1). A charge's relaxation energy is its energy at the other's structure above its own minimum. Its phonon energy is from the cell's curvature along Q about that minimum, and its Huang–Rhys factor counts the phonons in its relaxation. A barrier on the curves is the least classical energy at which the two states meet, with the carrier at its band's edge. Tunnelling or a crossing off the line can make a real activation energy far lower, and a repulsive centre's field adds to it. Marcus's is (released − λ)²/4λ, for the mean relaxation energy λ, where the two are within twofold. A capture is inverted if it releases more than the final charge's relaxation energy. Light's energies are vertical ones, between the level and that band's edge. They're given where they lie in the gap and both charges keep the carrier on the defect, and don't show that it glows. A width is at half height, for a Gaussian. It takes one vibration along the line for all those in the cell, and so is narrower than they would give wherever soft and stiff ones both take part. A cross-section is for direct capture by many phonons alone, into one final structure, and is the coefficient over √(3kT/m), with the density-of-states mass. It leaves out capture through excited or hydrogen-like states, other vibrations, Auger capture and light, so a real one can be far larger. The carrier is taken to be in its band, though many oxides trap holes by themselves. A host's atom between the sites, with an empty site beside it, has sometimes just swung aside by about 1 Å, with its bonds whole. A small v is a vacancy.", "notes_with_values_in_HSE06_unless_they_name_another_method": ["Some of these results are doubtful; see the notes after them."], "band_gap_eV": {"HSE06": 5.59, "DD-r²SCAN": 6.65, "HISS": 6.62, "r²SCAN": 4.91}, "level_above_valence_band_eV": {"HSE06": 0.59, "DD-r²SCAN": 1.12, "HISS": 1.03, "r²SCAN": 0.17}, "distance_between_the_minima_u½Å": {"HSE06": 1.12, "DD-r²SCAN": 1.15, "HISS": 1.18, "r²SCAN": 0.96}, "longest_move_of_an_atom_Å": {"HSE06": 0.1, "DD-r²SCAN": 0.1, "HISS": 0.1, "r²SCAN": 0.09}, "part_of_each_relaxation_energy_from_ions_beyond_the_cell_eV": 0.2, "states": [{"charge": 1, "net_spin_μB": 2, "structure_in_HSE06": "One Ca lies 0.45 Å from a 4-fold site of Al, with 5 N at 2.19 to 2.86 Å. One Li lies 0.40 Å from a 4-fold site of Al, with 4 N at 1.86 to 2.05 Å. Those two atoms are 2.94 Å apart. Of the host's other atoms, these have drawn together: N–N from 3.11 to 1.39 Å. Of the host's other atoms, these have drawn apart: Al–N from 1.89 to 3.15 Å.", "relaxation_energy_eV": {"HSE06": 0.63, "DD-r²SCAN": 0.78, "HISS": 0.85, "r²SCAN": 0.33}, "phonon_energy_meV": {"HSE06": 58, "DD-r²SCAN": 61, "HISS": 62, "r²SCAN": 47}, "Huang_Rhys_factor": {"HSE06": 9.1, "DD-r²SCAN": 11.0, "HISS": 12.0, "r²SCAN": 4.7}}, {"charge": 0, "net_spin_μB": 1, "structure_in_HSE06": "One Ca lies 0.40 Å from a 4-fold site of Al, with 5 N at 2.21 to 2.89 Å. One Li lies 0.39 Å from a 4-fold site of Al, with 4 N at 1.87 to 2.04 Å. Those two atoms are 2.95 Å apart. Of the host's other atoms, these have drawn together: N–N from 3.11 to 1.39 Å. Of the host's other atoms, these have drawn apart: Al–N from 1.89 to 3.14 Å.", "relaxation_energy_eV": {"HSE06": 0.8, "DD-r²SCAN": 0.87, "HISS": 0.92, "r²SCAN": 0.61}, "phonon_energy_meV": {"HSE06": 64, "DD-r²SCAN": 66, "HISS": 67, "r²SCAN": 62}, "Huang_Rhys_factor": {"HSE06": 11.0, "DD-r²SCAN": 12.0, "HISS": 12.0, "r²SCAN": 8.4}}], "electron_capture": {"reaction": "Ca_Al–Li_Al(+1) + e⁻ → Ca_Al–Li_Al(0)", "centre": "attractive", "energy_released_eV": {"HSE06": 5.0, "DD-r²SCAN": 5.52, "HISS": 5.59, "r²SCAN": 4.73}, "barrier_rests_on_an_extended_curve_in": "HSE06, DD-r²SCAN, HISS and r²SCAN", "barrier_on_the_curves_eV": {"HSE06": "over 2.5", "DD-r²SCAN": "over 2.5", "HISS": "over 2.5", "r²SCAN": "over 2.5"}, "Marcus's_barrier_eV": {"HSE06": "over 2.5", "DD-r²SCAN": "over 2.5", "HISS": "over 2.5", "r²SCAN": "over 2.5"}, "emitted_light_eV": {"HSE06": 4.21, "DD-r²SCAN": 4.66, "HISS": 4.68, "r²SCAN": 4.12}, "its_width_at_0_K_eV": {"HSE06": 0.58, "DD-r²SCAN": 0.61, "HISS": 0.62, "r²SCAN": 0.55}, "absorbed_light_that_frees_the_carrier_eV": {"DD-r²SCAN": 6.31, "HISS": 6.45}, "doubts_on_the_cross_section": "In HSE06 the capture releases over three times its relaxation energy, where one vibration gives far too little, and other routes usually take over. An attractive centre often captures much faster through its hydrogen-like states.", "direct_multiphonon_cross_section_at_300_K_cm²": {"HSE06": "under 1e-24", "DD-r²SCAN": "under 1e-24", "HISS": "under 1e-24", "r²SCAN": "under 1e-24"}, "in_HSE06": {"coupling_eV_per_u½Å": 0.036, "coupling_taken_at": "Ca_Al–Li_Al(+1)", "Sommerfeld_factor_at_300_K": 11.0}}, "hole_capture": {"reaction": "Ca_Al–Li_Al(0) + h⁺ → Ca_Al–Li_Al(+1)", "centre": "neutral", "energy_released_eV": {"HSE06": 0.59, "DD-r²SCAN": 1.12, "HISS": 1.03, "r²SCAN": 0.17}, "barrier_rests_on_an_extended_curve_in": "HSE06, DD-r²SCAN and HISS", "barrier_on_the_curves_eV": {"HSE06": 0.0, "DD-r²SCAN": 0.05, "HISS": 0.01, "r²SCAN": 0.03}, "Marcus's_barrier_eV": {"HSE06": 0.01, "DD-r²SCAN": 0.03, "HISS": 0.01, "r²SCAN": 0.05}, "emitted_light_eV": {"DD-r²SCAN": 0.34, "HISS": 0.17}, "absorbed_light_that_frees_the_carrier_eV": {"HSE06": 1.39, "DD-r²SCAN": 1.99, "HISS": 1.94, "r²SCAN": 0.79}, "doubts_on_the_cross_section": "A value over 2.7e-14 cm² passes what s-wave scattering allows at 300 K, so it only shows that the capture is very fast.", "direct_multiphonon_cross_section_at_300_K_cm²": {"HSE06": 3.9e-14, "DD-r²SCAN": 2e-14, "HISS": 3.6e-14, "r²SCAN": 2.8e-14}, "its_range_among_the_hybrids_in_decades": 0.3, "in_HSE06": {"coupling_eV_per_u½Å": 0.11, "coupling_taken_at": "Ca_Al–Li_Al(+1)", "Sommerfeld_factor_at_300_K": 1.0, "coefficient_at_300_K_cm³_per_s": 3.6e-07, "cross_section_cm²": {"150 K": 5.7e-14, "450 K": 2.9e-14}, "its_activation_energy_near_300_K_eV": -0.02}}, "agreement_between_methods": {"the_level_lies": {"in the gap's lower half": "HSE06, DD-r²SCAN, HISS and r²SCAN"}, "the_lower_barrier_on_the_curves_is": {"the hole's": "HSE06, DD-r²SCAN, HISS and r²SCAN"}, "the_electron's_capture_is": {"inverted": "HSE06, DD-r²SCAN, HISS and r²SCAN"}, "the_hole's_capture_is": {"not inverted": "HSE06 and r²SCAN", "inverted": "DD-r²SCAN and HISS"}, "range_of_λ_among_the_hybrids_as_percent_of_its_mean": 22}, "atoms_in_HSE06": {"orbital_that_takes_the_carrier": "By Löwdin's projections at x = 0.5 and one k-point, which can make like atoms differ, it has 60% on N7 (mostly p), 7% on N10 (mostly p), 6% on N9 (mostly p) and 6% on N11 (mostly p), and 6% on the half of the atoms that is furthest from the defect.", "bonds_and_near_distances_that_change_most_Å_from_+1_to_0": ["N7–Ca1 2.375 → 2.258", "Al1–N7 1.929 → 1.847", "N7–Al2 1.914 → 1.844", "Al3–N7 1.905 → 1.838", "N4–Ca1 2.432 → 2.478", "Al1–N8 1.888 → 1.927"], "columns": "atom | place at x = 0, in Å from the defect's middle | move to x = 1, in Å | moments at x = 0 and 1, in μB | Bader charges likewise", "nearest_atoms": ["Ca1 | -0.90 1.15 -0.16 | -0.03 0.04 0.02 | 0.08 0.02 | 1.48 1.46", "Li1 | 0.90 -1.15 0.16 | -0.02 0.03 0.02 | 0.03 0.03 | 0.86 0.85", "N1 | 2.22 -0.14 -0.67 | 0.00 0.00 0.00 | 0.01 0.01 | -2.44 -2.44", "N2 | 0.55 -1.11 2.02 | 0.00 0.00 0.02 | 0.01 0.01 | -2.44 -2.45", "N3 | -0.19 -2.38 -0.90 | 0.01 0.00 0.01 | 0.37 0.37 | -1.26 -1.27", "N4 | -0.86 -1.17 -0.88 | 0.00 0.00 0.00 | 0.36 0.37 | -1.27 -1.26", "N5 | 0.72 2.54 -0.66 | 0.01 0.01 -0.02 | 0.01 0.00 | -2.37 -2.39", "N6 | -2.64 2.50 -0.62 | -0.03 0.02 -0.03 | 0.02 0.00 | -2.38 -2.40", "N7 | -1.01 1.55 2.18 | 0.00 -0.02 -0.09 | 0.63 0.00 | -1.83 -2.40", "Al1 | -1.00 -0.34 2.57 | 0.01 0.09 0.00 | 0.02 0.00 | 2.48 2.48", "Al2 | 0.62 2.50 2.48 | -0.08 -0.05 0.00 | 0.02 0.00 | 2.48 2.48", "Al3 | -2.63 2.50 2.49 | 0.08 -0.05 -0.01 | 0.02 0.00 | 2.48 2.48", "N8 | -2.55 -1.13 1.85 | 0.00 -0.01 0.01 | 0.00 0.00 | -2.48 -2.48", "N9 | -1.03 -0.23 4.43 | 0.00 -0.02 0.02 | 0.05 0.00 | -2.45 -2.49", "N10 | 0.54 2.46 4.37 | 0.02 0.01 0.02 | 0.06 0.00 | -2.44 -2.49", "N11 | -2.58 2.47 4.38 | -0.01 0.01 0.01 | 0.04 0.00 | -2.45 -2.48"]}, "curves_in_HSE06": {"columns": "x | Q in u½Å | the cell's energy in eV above its own minimum, of Ca_Al–Li_Al(+1) | of Ca_Al–Li_Al(0). Brackets mark a point that the curve leaves out, as one charge's electrons are changing their state there or before it, and a dash one that wasn't obtained.", "points": ["-2.28 | -2.55 | 2.590 | –", "-1.66 | -1.86 | 1.393 | (3.390)", "-1.08 | -1.21 | 0.597 | 2.454", "-0.53 | -0.59 | 0.143 | 1.359", "0.00 | 0.00 | 0.000 | 0.597", "0.25 | 0.28 | 0.032 | 0.339", "0.50 | 0.56 | 0.125 | 0.152", "0.75 | 0.84 | 0.270 | 0.038", "1.00 | 1.12 | (0.427) | 0.000", "1.48 | 1.66 | (0.644) | 0.145", "1.97 | 2.21 | – | 0.607", "2.47 | 2.77 | – | 1.406", "2.98 | 3.34 | – | 2.606"]}, "host_crystal": {"primitive_cell_Å": ["3.1071 0.0000 0.0000", "-1.5536 2.6908 0.0000", "0.0000 0.0000 4.9789"], "supercell_matrix": [[-4, 0, 0], [1, -2, 2], [2, 5, 0]], "nearest_image_Å": 12.4, "means_over_directions_in_r²SCAN": {"optical_permittivity": 4.24, "static_permittivity": 8.23, "mean_longitudinal_optical_phonon_meV": 113}, "masses_of_one_band_and_valley_in_HSE06": {"electron": {"density_of_states": 0.3, "harmonic_mean": 0.3}, "hole": {"density_of_states": 1.6, "harmonic_mean": 0.64}}}, "notes_on_the_results": {"notes_with_values_in_HSE06_unless_they_name_another_method": ["The search for starts, in HSE06 or r²SCAN, met a state well under its own lowest Ca_Al–Li_Al(+1), at this charge or another, in which the host had rearranged further or another defect had formed. That state wasn't taken as a start.", "In HSE06 the carrier changes its orbital on the defect between the minima. The curves keep to one orbital, so barriers beyond that change are less sure."]}, "run_times": ["HSE06 relaxation and search for lower electronic states in our DFT code, 3 runs (160 atoms): 21 to 26 s each on one H100.", "HSE06 in our DFT code: both charges' relaxations, the points of both curves, and the searches for lower electronic states (160 atoms): 203 s on one H100.", "HSE06 relaxation of the perfect supercell, and band edges in the primitive cell, in our DFT code (160 atoms): 16 s on one H200.", "HSE06 electron–phonon couplings with the band edges in our DFT code (160 atoms): 96 s on one H100.", "DD-r²SCAN in our DFT code: both charges' relaxations, the points of both curves, and the searches for lower electronic states (160 atoms): 161 s on one H100.", "DD-r²SCAN relaxation of the perfect supercell, and band edges in the primitive cell, in our DFT code (160 atoms): 17 s on one H200.", "HISS in our DFT code: both charges' relaxations, the points of both curves, and the searches for lower electronic states (160 atoms): 280 s on one H100.", "HISS relaxation of the perfect supercell, and band edges in the primitive cell, in our DFT code (160 atoms): 34 s on one H200.", "r²SCAN in our DFT code: both charges' relaxations, the points of both curves, and the searches for lower electronic states (160 atoms): 1,069 s on 32 vCPUs (Intel Xeon Platinum 8259CL).", "r²SCAN relaxation of the perfect supercell, and band edges in the primitive cell, in our DFT code (160 atoms): 12 s on one H200."]}